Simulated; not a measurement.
{"formula": "Hg2InCl", "space_group": "Cmcm", "property": "plasma frequency and Fermi velocity", "method": {"name": "r²SCAN+rVV10", "program": "The DFT code and BoltzTraP2 26.3.1", "known_error": "In our tests on 28 metals, its plasma frequencies missed the measured ones by 13% in the median and were mostly too high, most of all in the magnets Fe and FeSn, at 1.7 and 2.6 times the measured."}, "notes": ["BoltzTraP2 interpolated the bands from 440 irreducible k-points. The sums over the Fermi surface are at 300 K, without spin–orbit coupling. The plasma frequency is Drude's, unscreened. All electrons are taken to have one mean free path λ, which isn't calculated. Correlations that make electrons heavier are left out."], "structure": {"cell": {"a": 4.189, "b": 23.169, "c": 4.405}, "sites": [["Hg", "4c", 0, 0.0605, 0.25], ["Hg", "4c", 0, 0.4408, 0.25], ["In", "4c", 0, 0.8255, 0.25], ["Cl", "4c", 0, 0.7045, 0.25]], "relaxed_in": "r²SCAN+rVV10", "starting_structure": "a calculated one from the Alexandria database"}, "values": {"plasma_frequency_eV": 3.03, "rms_fermi_velocity_1e5_m_per_s": 8.83, "resistivity_times_mean_free_path_1e-16_ohm_m2": 51.9, "lowest_plasma_frequency_eV": 0.98, "highest_plasma_frequency_eV": 3.89, "resistivity_times_mean_free_path_along_best_axis_1e-16_ohm_m2": 33.2, "resistivity_times_mean_free_path_along_worst_axis_1e-16_ohm_m2": 308}, "ground_state": {"method": "r²SCAN+rVV10", "program": "dft", "energy_above_hull_meV_per_atom": 27, "magnetic_order": "none"}, "notes_on_the_results": {"notes": ["The plasma frequency is 3.89 eV along c, 3.38 along a and 0.98 along b, with a root mean square of 3.03. On their own k-mesh, these sums have 0.12 states per eV and atom at the Fermi level.", "The resistivity times λ is 33.2 × 10⁻¹⁶ Ω m² along c, 41.0 along a and 308 along b, with a harmonic mean of 51.9."]}, "run_times": {"this_property": ["r²SCAN+rVV10 single point with band energies, 5 runs (8 atoms, 200 k-points): from 10 s (bands at 85 k-points) to 30 s (bands at 320 k-points) on 16 vCPUs, summing to 1.7 min.", "BoltzTraP2, band interpolation and Boltzmann transport, 3 runs (8 atoms, 6 bands): from 7 s (440 irreducible k-points) to 8 s (224 irreducible k-points) on 4 vCPUs (AMD EPYC), summing to 23 s.", "Together these used 29 vCPU-minutes."]}}